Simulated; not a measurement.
{"formula": "Y3As2", "space_group": "Pnma", "property": "relaxed structure and formation energy", "method": {"name": "r²SCAN+rVV10", "program": "dft", "known_error": "On compounds with a large volume per atom in our tests, it missed measured formation enthalpies by 0.06 eV per atom and volumes by 1.7% on average. Its competing phases and elements may have used any of our builds. Put on one zero, their energies agreed within 0.13 meV per atom in nine of ten, but about one magnetic run in fifty ended in another state."}, "notes": ["A learned potential took the relaxation's first steps, and DFT finished it. No distortion of lower symmetry was looked for, except any that an order of spins or orbitals brings, so the crystal may be unstable against one.", "The hull is built from a list of measured and predicted phases of these elements, in the same method. Most of those were relaxed by a learned potential and then loosely by DFT, which in a few left the potential's cell as it was.", "In our tests the cohesive energies of 22 transition metals missed by 0.4 eV per atom on average, and a compound carries its elements' errors in proportion.", "The states at the Fermi level are averaged over about 0.1 eV.", "A label such as Y1 counts that element's sites, in the structure's order.", "r²SCAN+rVV10 can give a metal moments that are too large, or that the real one lacks, and can choose the wrong order."], "values": {"formation_energy_eV_per_atom": -1.412, "energy_above_hull_meV_per_atom": 52, "cohesive_energy_eV_per_atom": 5.24, "band_gap_eV": 0.0, "states_at_fermi_level_per_eV_per_atom": 0.44, "unenhanced_sommerfeld_coefficient_mJ_per_K2_per_mol_of_atoms": 1.04, "density_g_per_cm3": 5.56, "volume_Å3_per_atom": 24.9, "magnetic_order": "antiferromagnetic", "kind_of_order_is_decided_in_this_method": true, "net_moment_μB_per_formula_unit": 0.0, "dimensions_of_bonding": 3, "is_polar": false, "nearest_neighbours_Å": {"Y–As": 2.85}, "neighbours": {"Y1": "5 As (2 at 2.93, 2 at 2.96 and 1 at 2.99 Å) and 8 Y at 3.67 to 3.86 Å", "Y2": "5 As (4 at 2.95 to 3.00 and 1 at 3.49 Å) and 7 Y at 3.35 to 3.79 Å", "Y3": "5 As (2 at 2.85, 1 at 2.94 and 2 at 2.99 Å) and 3 Y (1 at 3.35 and 2 at 3.50 Å)", "As1": "8 Y (7 at 2.96 to 3.00 and 1 at 3.49 Å)", "As2": "7 Y at 2.85 to 2.96 Å"}, "lowest_mixture_of_other_formulas": [{"formula": "YAs", "space_group": "Fm-3m", "share_of_atoms": 0.8, "formation_energy_eV_per_atom": -1.831, "structure_is_from": "the Materials Project"}, {"formula": "Y", "share_of_atoms": 0.2}], "energy_above_that_mixture_meV_per_atom": 52}, "structure": {"cell": {"a": 11.136, "b": 4.047, "c": 11.05}, "sites": [["Y", "4c", 0.0456, 0.25, 0.1326], ["Y", "4c", 0.2212, 0.25, 0.8025], ["Y", "4c", 0.3751, 0.25, 0.0634], ["As", "4c", 0.3119, 0.25, 0.4998], ["As", "4c", 0.4856, 0.25, 0.8214]], "relaxed_in": "r²SCAN+rVV10", "before_relaxation": {"source": "a guess, made by putting other elements into another crystal's structure, and relaxing or resizing it with learned potentials", "space_group": "Pnma", "cell": {"a": 11.168, "b": 4.068, "c": 11.079}, "sites": [["Y", "4c", 0.0519, 0.25, 0.1354], ["Y", "4c", 0.222, 0.25, 0.7997], ["Y", "4c", 0.3731, 0.25, 0.0611], ["As", "4c", 0.3161, 0.25, 0.4967], ["As", "4c", 0.4878, 0.25, 0.8209]]}}, "notes_on_the_results": {"notes": ["Through its 5 As, Y1 shares edges with 11 Y, and corners with 11 Y (Y–As–Y 127 to 153°). Through its 5 As, Y2 shares a face with 1 Y, edges with 7 Y, and corners with 16 Y (Y–As–Y 85 to 153°). Through its 5 As, Y3 shares a face with 1 Y, edges with 8 Y, and corners with 13 Y (Y–As–Y 123 to 151°).", "The formation energy is relative to hcp Y (ferromagnetic in r²SCAN+rVV10, unlike the real metal; the moments lower that metal by about 40 meV per Y atom) and grey As.", "Learned potentials relaxed some other structures of this formula and put them higher, and DFT didn't calculate them. The nearest is in space group P4/m, and is estimated to lie about 75 meV per atom higher.", "The relaxed crystal is itself among the listed phases, one built by analogy."]}, "run_times": {"relaxation_and_ground_state": ["The learned potential PET-MAD, first guess at the structure, which DFT may not use (20 atoms): 10 s on 4 vCPUs (Intel Xeon).", "r²SCAN+rVV10 single point (20 atoms, 20 k-points, spin-polarised): 1.8 min on 4 vCPUs (Intel Xeon).", "r²SCAN+rVV10 single point, 16 runs: from 30 s (20 atoms, 84 k-points, light settings) to 18 min (40 atoms, 48 k-points, spin-polarised, light settings) on 16 vCPUs, summing to 47 min.", "r²SCAN+rVV10 relaxation, 2 runs (20 atoms, 84 k-points, spin-polarised): 79 s (5 steps) and 1.8 min (6 steps) on 16 vCPUs (Intel Xeon).", "r²SCAN+rVV10 single point with band energies (20 atoms, 192 k-points, bands at 159 k-points, spin-polarised): 4.4 min on 16 vCPUs (Intel Xeon).", "Together these used 15 vCPU-hours."]}}